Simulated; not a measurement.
{"formula": "Mn4ZnGeN2", "space_group": "P-6m2", "property": "plasma frequency and Fermi velocity", "method": {"name": "r²SCAN", "program": "The DFT code and BoltzTraP2 26.3.1", "known_error": "In our tests on 28 metals, its plasma frequencies missed the measured ones by 13% in the median and were mostly too high, most of all in the magnets Fe and FeSn, at 1.7 and 2.6 times the measured."}, "notes": ["BoltzTraP2 interpolated the bands from 1216 irreducible k-points. The sums over the Fermi surface are at 300 K, without spin–orbit coupling, averaged over magnetic domains. The plasma frequency is Drude's, unscreened. All electrons are taken to have one mean free path λ, which isn't calculated. Correlations that make electrons heavier are left out.", "These are the figures of the magnetic order that is given, and can change much with that order.", "The remaining notes are on the crystal's structure and ground state.", "r²SCAN can give a metal moments that are too large, or that the real one lacks, and can choose the wrong order.", "r²SCAN's large moments on Mn made several metals' volumes over 5% too large in our tests."], "caution": "The crystal's structure or ground state is in some doubt; see the notes after the results.", "values": {"plasma_frequency_eV": 2.18, "rms_fermi_velocity_1e5_m_per_s": 2.27, "resistivity_times_mean_free_path_1e-16_ohm_m2": 27.6, "lowest_plasma_frequency_eV": 1.66, "highest_plasma_frequency_eV": 2.4, "resistivity_times_mean_free_path_along_best_axis_1e-16_ohm_m2": 23.2, "resistivity_times_mean_free_path_along_worst_axis_1e-16_ohm_m2": 44.8}, "structure": {"cell": {"a": 2.958, "c": 12.914}, "sites": [["Mn", "2g", 0, 0, 0.3421], ["Mn", "2h", "1/3", "2/3", 0.1643], ["Zn", "1a", 0, 0, 0], ["Ge", "1d", "1/3", "2/3", 0.5], ["N", "2i", "2/3", "1/3", 0.2528]], "relaxed_in": "r²SCAN", "starting_structure": "a calculated one from the Open Quantum Materials Database"}, "ground_state": {"method": "r²SCAN", "program": "dft", "energy_above_hull_meV_per_atom": 58, "magnetic_order": "antiferromagnetic"}, "notes_on_the_results": {"notes": ["The plasma frequency is 2.40 eV in the ab plane and 1.66 along c, with a root mean square of 2.18. On their own k-mesh, these sums have 0.43 states per eV and atom at the Fermi level.", "The resistivity times λ is 23.2 × 10⁻¹⁶ Ω m² in the ab plane and 44.8 along c, with a harmonic mean of 27.6.", "The remaining notes are on the crystal's structure and ground state.", "In its magnetic order, a distortion strains the crystal by up to 1.5% and shifts atoms by up to 0.08 Å, which is averaged out in the structure that is given."]}, "run_times": {"this_property": ["r²SCAN single point with band energies, 8 runs (16 atoms, 648 k-points, spin-polarised): from 31 s (bands at 82 k-points) to 1.9 min (bands at 320 k-points) on 16 vCPUs, summing to 9.1 min.", "BoltzTraP2, band interpolation and Boltzmann transport, 4 runs (16 atoms, 12 bands): from 6 s (82 irreducible k-points) to 24 s (1,216 irreducible k-points) on 4 vCPUs (AMD EPYC), summing to 45 s.", "Together these used 2.5 vCPU-hours."]}}